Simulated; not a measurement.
{"formula": "Ca2AgWO6", "space_group": "P2_1/c", "property": "effective masses", "method": {"name": "r²SCAN without spin–orbit coupling or phonons, as the bare bands' conductivity masses, averaged over each edge's carriers at 300 K", "program": "The DFT code and BoltzTraP2 26.3.1", "known_error": "We have no test on magnets or on bands as narrow as its holes', whose masses depend strongly on the functional, and whose real carriers often hop as small polarons."}, "notes": ["A carrier's mass is the harmonic mean over directions.", "The distance to the next band is the least at one k-point, among the states within 0.1 eV of the edge.", "Spin–orbit coupling on its heavy atoms can change the masses markedly.", "The moments are held in their order, which a real crystal may have lost at 300 K. Another order, even of nearly the same energy, can halve or double a heavy mass.", "The remaining notes are on the crystal's structure and ground state.", "r²SCAN can choose the wrong magnetic order, or give one to a crystal that really has none."], "caution": "Some of these results are doubtful; see the notes after them.", "values": {"electron_mass_mₑ": 1.7, "electron_masses_by_direction_mₑ": {"at 13° from the normal to the ab plane": 1.3, "along b": 1.7, "at 13° from a": 2.3}, "electron_density_of_states_mass_mₑ": 3.0, "effective_density_of_conduction_states_at_300_K_per_cm3": 1.3e+20, "distance_to_the_next_conduction_band_of_its_spin_eV": 0.0, "hole_mass_mₑ": 3.0, "hole_masses_by_direction_mₑ": {"at 4° from a": 2.2, "along b": 2.4, "at 4° from the normal to the ab plane": 8.4}, "hole_density_of_states_mass_mₑ": 8.4, "effective_density_of_valence_states_at_300_K_per_cm3": 6.1e+20, "distance_to_the_next_valence_band_of_its_spin_eV": 0.0}, "structure": {"cell": {"a": 5.573, "b": 5.919, "c": 9.352, "beta": 125.61}, "sites": [["Ag", "2a", 0, 0, 0], ["Ca", "4e", 0.2324, 0.0663, 0.7465], ["W", "2d", 0.5, 0, 0.5], ["O", "4e", 0.1633, 0.1629, 0.4503], ["O", "4e", 0.2802, 0.7258, 0.4327], ["O", "4e", 0.3761, 0.0532, 0.2604]], "relaxed_in": "r²SCAN", "starting_structure": "a calculated one from the Materials Project"}, "ground_state": {"method": "r²SCAN", "program": "dft", "energy_above_hull_meV_per_atom": 77, "magnetic_order": "antiferromagnetic"}, "notes_on_the_results": {"notes": ["The gap of these bands, 0.36 eV, is well under HSE06's, 1.53, so their edges may be other states than the real ones, or have other shapes.", "The magnetic cell is twice as large as the crystal's primitive cell. That folds the bands, so the next band can be the same one, brought from another wavevector.", "The remaining notes are on the crystal's structure and ground state.", "Learned potentials relaxed some other structures of this formula and put them higher, and DFT didn't calculate them, so one may still be lower.", "Without a U, the gap in r²SCAN of a compound with moments on an open d shell can be several times too narrow."]}, "run_times": {"this_property": ["r²SCAN single point with band energies, 10 runs (40 atoms, 200 k-points, spin-polarised): from 80 s (bands at 1 k-point) to 3.9 min (bands at 258 k-points) on 16 vCPUs (AMD EPYC), summing to 28 min.", "BoltzTraP2, band interpolation and Boltzmann transport (40 atoms, 16 bands, 688 irreducible k-points): 23 s on 4 vCPUs (Intel Xeon).", "Together these used 7.4 vCPU-hours."]}}